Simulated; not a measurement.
{"formula": "WC", "space_group": "P-6m2", "property": "the elastic constants, and the bulk, shear and Young's moduli", "method": {"name": "small strains, starting from the crystal as relaxed in revPBE+D3", "program": "our DFT code", "run_in": "revPBE+D3", "as_run": ["Our DFT code strained the relaxed crystal, in revPBE+D3."], "in_general": "The cell is strained slightly along each independent direction, its atoms are relaxed, and the elastic constants are read from the stresses, in the ground state's own method and magnetic order. The moduli are Hill's means for a dense polycrystal at 0 K. They say how a perfect crystal gives at first, and nothing of when it yields or breaks. Our DFT code, VASP or ABINIT gives the forces and stresses, and our own scripts fit the constants to them. Outside our DFT code they also relax the atoms, and they correct VASP's stress for its cutoff."}, "notes": ["Our DFT code strained the relaxed crystal, in revPBE+D3."], "structure": {"cell": {"a": 2.893, "c": 2.827}, "sites": [["W", "1a", 0, 0, 0], ["C", "1d", "1/3", "2/3", 0.5]], "relaxed_in": "revPBE+D3", "starting_structure": "a measured one from the Crystallography Open Database"}, "values": {"bulk_modulus_in_GPa": 408, "shear_modulus_in_GPa": 302, "Young's_modulus_in_GPa": 726}, "notes_on_the_results": {"notes": ["Elastic constants in GPa (atoms relaxed under strains of about 2%, x along a and y in the plane of a and b): C₁₁ = 744, C₁₂ = 245, C₁₃ = 178, C₃₃ = 993, C₄₄ = 327.", "A polycrystal, by Hill's mean: bulk modulus 408 GPa, shear modulus 302 GPa, Young's modulus 726 GPa, Poisson's ratio 0.20."]}, "run_times": {"this_calculation": ["Our DFT code, revPBE+D3 relaxation in a fixed cell for the elastic constants, 2 runs (2 atoms, 22,736 k-points, 1 step): 18 to 21 s each on 4 vCPUs (Intel Xeon).", "Our DFT code, revPBE+D3 relaxation in a fixed cell for the elastic constants, 2 runs (2 atoms, 22,736 k-points, 3 steps): 68 to 75 s each on 16 vCPUs (Intel Xeon).", "Together these used 41 vCPU-minutes."]}}